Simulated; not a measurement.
{"fragment": "SiCl3CH3", "formula": "SiCH3Cl3", "face": "Ti₅Si₃(0001)", "about": "Part of a network of reactions for the thermal atomic layer deposition of Ti5Si3 on itself. The slab was cut from the crystal at rev-vdW-DF2's lattice (a = 7.444, c = 5.105 Å), and is 7.7 Å thick, with its lowest 53% of atoms held and Si and Ti outermost. In rev-vdW-DF2 it had the lowest surface energy of 13 endings of 3 low-index faces that aren't polar, each in its smallest cell, at chemical potentials midway between those of the film's equilibria with its two neighbouring solids. It's a magnet in rev-vdW-DF2, with up to 0.3 μB on an atom, and the learned potentials that proposed its structures take no spin. In rev-vdW-DF2's tests of this slab with Cl, CO and an adatom, a finer k-mesh than the energies' moved an energy of adsorption by up to 0.005 eV (0.2%), and more held layers by 0.08 eV (3.8%), where the percentages are of those energies' mean size. The moments lie in the slab's held underside, and the calculated crystal has none. They vary by a few μB a cell with the method and the k-mesh, at little cost in energy. r²SCAN+rVV10 would make the clean slab a stronger magnet, and 10 meV an atom lower than without spin, but that state isn't used.", "method": "Plane-wave PAW DFT. rev-vdW-DF2 made the structures and vibrations, from starts that learned potentials proposed, and r²SCAN+rVV10, optB88-vdW and RPBE are single points on those structures. optB88-vdW is close kin to rev-vdW-DF2, so their agreement shows little, and RPBE has no dispersion, so it binds large fragments too weakly. A star marks what is adsorbed. Each fragment is alone in its cell on a clean face, where a film that grows is crowded and rough. Energies are electronic, with no zero-point energy unless they say so. The slab is Ti54Si36, with its lowest 48 atoms held, in a cell of 1.44 nm² by 27.5 Å, with a dipole correction. Its k-mesh is 2×2 shifted for structures and 3×3 shifted for energies, which are extrapolated from a Gaussian smearing of 0.2 eV. Each energy had a search for lower electronic states. rev-vdW-DF2's also tested for a magnet, and the other methods have spin only where it found one. Free molecules and solids were relaxed in rev-vdW-DF2 too, in cells and meshes of their own, and each method has one cutoff for them and the slab. Atoms count as bonded within 1.22 times the sum of their covalent radii plus 0.1 Å, and hollows of different stacking aren't told apart. Wavenumbers are with the slab held still, so by the reduced mass the stretch of a bond to one of its atoms is too low, by up to about half where that atom is much the lighter.", "search": "The learned potential PET-MAD relaxed 112 starts, which were made by bringing the free molecule down onto the face, so a form that lies behind a barrier isn't among them. It then tried 96 changes to the lowest. Another learned potential relaxed 144 more starts. DFT relaxed 4 of the proposed structures.", "known_errors": ["Against 9 binding energies of H, O and small molecules on Ru, Rh and Ir, derived from measurements, the mean absolute error was 0.33 eV (29% of the mean size) in rev-vdW-DF2, 0.49 (43%) in r²SCAN+rVV10, 0.33 (29%) in optB88-vdW and 0.29 (25%) in RPBE. In rev-vdW-DF2, all of them were too strong. RPBE's error is mostly that of NH₃ and two alkanes, which it binds too weakly or not at all. In rev-vdW-DF2, 7 differences between them of over 0.2 eV (0.61 on average) were 25% off, and 100% had the right sign. So rev-vdW-DF2 missed our pass mark (0.2 eV and 25%, with differences under 50% off and 85% right in sign). Trends between faces are barely tested. No measured case had a halogen, a precursor or a large ligand, or was on Mo or a compound.", "A random 75 early fragments were searched again, about three times as hard and from another seed. In rev-vdW-DF2 that found a state over 0.1 eV lower (3% of a mean formation energy) in 6 of them, by at most 0.8 eV. The larger ones among them had had about 50 to 65 starts on PET-MAD, where later ones have 112."], "adsorption_energy_eV": {"reaction": "SiCl3CH3(g) → SiCl3CH3*", "rev-vdW-DF2": -1.04, "r²SCAN+rVV10": -1.11, "optB88-vdW": -1.09, "RPBE": 0.14, "range": "1.25 eV, 148% of their mean size (0.07 eV without RPBE)", "signs": "differ, but only by RPBE's"}, "formation_energy_eV": {"reaction": "CH4(g) + SiH4(g) + 3 HCl(g) → SiCl3CH3* + 4 H2(g)", "rev-vdW-DF2": -3.42, "r²SCAN+rVV10": -3.6, "optB88-vdW": -3.55, "RPBE": -1.82, "range": "1.78 eV, 57% of their mean size (0.18 eV without RPBE)", "signs": "agree"}, "desorption": {"about": "Whole, by detailed balance with an ideal gas, assuming that every collision sticks with no barrier, on 15 sites a nm². It may react sooner. The adsorbate's atoms vibrate harmonically on a rigid slab, with imaginary modes and those under 50 cm⁻¹ raised to that, which understates the entropy of what is loosely bound.", "°C": [200, 300, 400], "rev-vdW-DF2_zero_point_change_on_adsorbing_eV": 0.02, "free_energy_of_adsorption_at_10_Pa_eV": {"rev-vdW-DF2": [0.26, 0.51, 0.76], "r²SCAN+rVV10": [0.19, 0.44, 0.69], "optB88-vdW": [0.21, 0.46, 0.72]}, "log10_rate_constant_per_s": {"rev-vdW-DF2": [6.5, 8.3, 9.5], "r²SCAN+rVV10": [5.8, 7.7, 8.9], "optB88-vdW": [6.0, 7.9, 9.1], "range": [0.7, 0.6, 0.6]}, "unbound_at_this_structure_or_too_weakly_bound_for_a_rate_in": ["RPBE"]}, "in_rev-vdW-DF2": {"bonded": "Cl to 1 Ti (×3)", "bonds_to_the_slab_Å": {"Cl6–Ti(s)": [2.7], "Cl7–Ti(s)": [2.7], "Cl8–Ti(s)": [2.7]}, "own_bonds_Å": {"C1–H2": 1.1, "C1–H3": 1.1, "C1–H4": 1.1, "C1–Si5": 1.85, "Si5–Cl6": 2.07, "Si5–Cl7": 2.07, "Si5–Cl8": 2.07}, "bader_charge_e": -0.12, "bader_charges_e": {"C1": -0.75, "H2": 0.05, "H3": 0.05, "H4": 0.05, "Si5": 2.78, "Cl6": -0.77, "Cl7": -0.77, "Cl8": -0.77}, "work_function_eV": {"clean": 4.54, "with_it": 3.43}, "d_band_centre_of_the_bonded_atoms_when_clean_eV": 0.95, "moment_of_the_cell_μB": {"clean": 2.07, "with_it": 1.83}, "largest_move_of_a_slab_atom_Å": 0.11, "wavenumbers_cm-1": "52 55 66 91 100 103 157 158 159 186 206 208 393 517 517 728 784 785 1246 1399 1400 2956 3041 3041", "poses_and_their_eV_above_it_on_the_structures_mesh": [["Cl to 1 Ti (×3)", 0.0], ["Cl to 1 Ti (×2)", 0.09], ["Cl to 1 Ti", 0.34]], "structure_Å": "C1 0.00 0.00 5.09; H2 0.89 -0.52 5.47; H3 -0.90 -0.51 5.47; H4 0.01 1.03 5.47; Si5 0.00 0.00 3.25; Cl6 1.69 0.98 2.55; Cl7 0.00 -1.95 2.55; Cl8 -1.69 0.98 2.55; Ti(s) 1.60 0.93 -0.15; Ti(s) 0.00 -1.85 -0.15; Ti(s) -1.60 0.93 -0.15"}, "doubts": ["Some of these results are doubtful; see the notes after them."], "notes_on_the_results": {"doubts": ["It has no spin in r²SCAN+rVV10, which would make the slab a stronger magnet. Its energy includes rev-vdW-DF2's change with spin less the clean slab's, of -0.02 eV.", "It had the program's warning on its electronic state: unconfirmed state."]}, "run_times": ["a search for a fragment's poses with the learned potential PET-MAD (98 atoms): 1,056 s on 16 vCPUs (Intel Xeon).", "relaxations with a learned potential, and not DFT (98 atoms): 31 s on one shared H100.", "rev-vdW-DF2 relaxation of a slab, 5 runs (90 to 98 atoms): 360 to 906 s each on 16 vCPUs (AMD EPYC).", "rev-vdW-DF2 single point on a slab, with a search for lower electronic states, 6 runs (90 to 98 atoms): 103 to 6,695 s each on 16 vCPUs (AMD EPYC, Intel Xeon).", "r²SCAN+rVV10 single point on a slab, with a search for lower electronic states, 2 runs (90 to 98 atoms): 168 to 1,071 s each on 16 vCPUs (AMD EPYC, Intel Xeon).", "optB88-vdW single point on a slab, with a search for lower electronic states, 2 runs (90 to 98 atoms): 1,241 to 2,312 s each on 16 vCPUs (AMD EPYC, Intel Xeon).", "RPBE single point on a slab, with a search for lower electronic states, 2 runs (90 to 98 atoms): 973 to 1,119 s each on 16 vCPUs (AMD EPYC).", "rev-vdW-DF2 force constants of an adsorbate by finite differences in the DFT code, 2 runs (98 atoms): 1,102 to 3,199 s each on 16 vCPUs (AMD EPYC, Intel Xeon)."]}